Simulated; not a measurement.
{"formula": "Ba5Ga2Al3Sn", "space_group": "P-6m2", "property": "Bader charges", "method": {"name": "r²SCAN, with Bader's analysis of the density", "program": "our DFT code", "known_error": "In our tests on over 100 crystals, our DFT code's and VASP's mean charges of an element differed by 0.01 e in the median, and by about 0.3 e at most, in perchlorates, where our DFT code's match a calculation with all the electrons."}, "notes": ["Sites are numbered by element in the order of the structure's list, and are given only where an element's atoms differ by 0.05 e or more.", "A Bader charge is not an oxidation state: in a salt it's usually smaller, and in an alloy it also counts how the atoms share the space.", "Our own script averages the atoms' charges, and gives any maximum of the density on a bond between two like atoms of a non-metal or metalloid to those atoms.", "Electrons between the atoms, as in an electride, count as an atom's unless the density has a maximum there.", "The values leave out spin–orbit coupling."], "values": {"mean_charges_e": {"Ba": 1.09, "Ga": -1.53, "Al": -0.08, "Sn": -2.14}, "charges_of_unlike_sites_e": {"Ba1": 1.1, "Ba2": 1.04, "Ba3": 1.13}, "mean_basin_volumes_Å3": {"Ba": 30.4, "Ga": 34.6, "Al": 22.4, "Sn": 59.0}}, "structure": {"cell": {"a": 5.99, "c": 11.192}, "sites": [["Ba", "1a", 0, 0, 0], ["Ba", "2h", "1/3", "2/3", 0.3261], ["Ba", "2i", "2/3", "1/3", 0.2014], ["Ga", "2g", 0, 0, 0.3227], ["Al", "3k", 0.8257, 0.1743, 0.5], ["Sn", "1c", "1/3", "2/3", 0]], "relaxed_in": "r²SCAN", "starting_structure": "a calculated one from the Open Quantum Materials Database"}, "ground_state": {"method": "r²SCAN", "program": "our DFT code", "energy_above_hull_meV_per_atom": 0, "magnetic_order": "none"}, "run_times": {"this_property": ["Our DFT code, r²SCAN single point with Bader charges (11 atoms, 405 k-points): 47 s on 4 vCPUs (AMD EPYC)."]}}